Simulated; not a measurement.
{"formula": "C14H12N2O", "space_group": "P-1", "property": "effective masses", "method": {"name": "r²SCAN+rVV10 without spin–orbit coupling or phonons, as the bare bands' conductivity masses, averaged over each edge's carriers at 300 K", "program": "The DFT code and BoltzTraP2 26.3.1"}, "notes": ["A carrier's mass is the harmonic mean over directions.", "The distance to the next band is the least at one k-point, among the states within 0.1 eV of the edge.", "A density-of-states mass gives the effective density of states at 300 K, and can lie under the conductivity mass where a band isn't parabolic.", "Coordinates of k are in the reciprocal axes of the conventional cell.", "The remaining notes are on the crystal's structure and ground state.", "In a crystal of molecules, the gap in r²SCAN+rVV10 was typically 35 to 45% narrower than by G₀W₀ in our tests."], "values": {"electron_mass_mₑ": 6.1, "electron_masses_by_direction_mₑ": {"at 6° from a": 3.2, "at 11° from c": 7.3, "at 12° from the normal to the ac plane": 24}, "electron_density_of_states_mass_mₑ": 5.5, "effective_density_of_conduction_states_at_300_K_per_cm3": 3.2e+20, "conduction_bottom_at": "zone-boundary point k = (0, 0.5, −0.5)", "distance_to_the_next_conduction_band_eV": 0.08, "hole_mass_mₑ": 10, "hole_masses_by_direction_mₑ": {"at 5° from [111]": 5.2, "at 18° from [1−1−1]": 14, "at 9° from [01−1]": 34}, "hole_density_of_states_mass_mₑ": 8.6, "effective_density_of_valence_states_at_300_K_per_cm3": 6.3e+20, "valence_top_at": "zone-boundary point k = (0, 0, 0.5)", "distance_to_the_next_valence_band_eV": 0.02}, "structure": {"cell": {"a": 7.238, "b": 9.366, "c": 9.415, "alpha": 119.21, "beta": 95.59, "gamma": 88.77}, "sites": [["C", "2i", -0.0007, 0.118, 0.2993], ["C", "2i", 0.0263, 0.703, 0.266], ["C", "2i", 0.0404, 0.168, 0.7603], ["C", "2i", 0.0642, 0.979, 0.3081], ["C", "2i", 0.0754, 0.4588, 0.8058], ["C", "2i", 0.1962, 0.7267, 0.3583], ["C", "2i", 0.2104, 0.156, 0.9961], ["C", "2i", 0.2142, 0.1868, 0.8651], ["C", "2i", 0.2428, 0.9991, 0.3967], ["C", "2i", 0.2855, 0.5981, 0.3886], ["C", "2i", 0.3698, 0.1769, 0.0998], ["C", "2i", 0.3816, 0.238, 0.8392], ["C", "2i", 0.4585, 0.7445, 0.0586], ["C", "2i", 0.4635, 0.7739, 0.9278], ["H", "2i", -0.0205, 0.5592, 0.8412], ["H", "2i", 0.08, 0.1212, 0.0199], ["H", "2i", 0.1594, 0.4646, 0.7181], ["H", "2i", 0.1852, 0.5367, 0.4213], ["H", "2i", 0.1679, 0.4804, 0.9131], ["H", "2i", 0.3407, 0.5046, 0.2769], ["H", "2i", 0.3286, 0.7071, 0.081], ["H", "2i", 0.3637, 0.1559, 0.2029], ["H", "2i", 0.3381, 0.7591, 0.8482], ["H", "2i", 0.3853, 0.2616, 0.7378], ["H", "2i", 0.3998, 0.6498, 0.4853], ["H", "2i", 0.4265, 0.8791, 0.4795], ["O", "2i", 0.3486, 0.1218, 0.4503], ["N", "2i", 0.0492, 0.7633, 0.7009], ["N", "2i", 0.2941, 0.8693, 0.42]], "relaxed_in": "r²SCAN+rVV10", "starting_structure": "a measured one from the Crystallography Open Database"}, "ground_state": {"method": "r²SCAN+rVV10", "program": "dft", "energy_above_hull_meV_per_atom": 179, "magnetic_order": "none"}, "notes_on_the_results": {"notes": ["The remaining notes are on the crystal's structure and ground state.", "Its volume ends 8% smaller than in the measured structure from which it began. The calculation leaves out thermal and zero-point expansion."], "on_the_method": {"known_error": "We have no test on crystals of molecules or on bands as narrow as its electrons' and holes', whose masses depend strongly on the functional, and whose real carriers often hop as small polarons."}}, "run_times": {"this_property": ["r²SCAN+rVV10 single point with band energies, 4 runs (58 atoms, 24 k-points): from 20 s (bands at 61 k-points) to 81 s (bands at 320 k-points) on 16 vCPUs (Intel Xeon), summing to 3.7 min.", "BoltzTraP2, band interpolation and Boltzmann transport (58 atoms, 4 bands, 327 irreducible k-points): 2 s on 4 vCPUs (AMD EPYC).", "Together these used 60 vCPU-minutes."]}}